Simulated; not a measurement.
{"series": "Zr through sheets with one chalcogen vacancy in the upper face", "what_changes": "the sheet", "about": "These values are gathered from the members' own records, and the series may have further members that aren't given here. A pair of members is compared in the methods that have both. The methods disagree on it if two put it in opposite orders, each by more than any stated margin, and it's otherwise too close to tell if one is within that margin. Signs are counted likewise. A percentage is null where the mean size is within the margin. Agreement between methods doesn't show that they're right.", "quantities": [{"quantity": "the barrier for one neutral atom to pass through, from where it lands on the upper face (0 where it falls into the opening; a low one can hide a deep trap, as it leaves out the energy to get away), in eV", "methods_and_checks": ["Plane-wave PAW DFT in our DFT code, on a neutral, free-standing sheet. r²SCAN+rVV10 (in TaS₂ and NbS₂, rev-vdW-DF2) relaxed the minima and paths, which the learned potential PET-MAD-S 1.6 proposed, and the other functionals are single points at its structures. The barriers are unchecked, as we found no measured one for a metal's passage through a known opening. Against related measurements, mostly on supported sheets or bulk crystals, r²SCAN+rVV10 missed two of our marks. Taking a top under the free atom's energy plus 0.3 eV as passable, it gave 4 of 5 reported outcomes (3 of them inferred with DFT's help), but not the only one that was blocked, Au at bilayer silica. For K on graphene it gave a binding 46% (0.46 eV) stronger, and a height just over 7% lower, than those on graphite, against marks of 25% and 7%. It met our marks on 6 bond lengths in graphene's holes (1.2% off on average; 4 are EXAFS fits of N-doped carbon powders) and on adatoms' sites and magnetism (5 of 6 right, but not Co's site). The search can miss a lower path or minimum. A second one, with other random starts and twice the effort, moved 5 of 58 random cases' barriers by over 0.1 eV: one down by 0.4 eV (53%), and four up by 8 to 14%. Another learned potential led DFT to a barrier over 0.1 eV lower in 2 of 27 (by 4 to 5%), and to such a deeper minimum in 1 of 28 (by 7% of its binding). Cells about twice as large moved 10 barriers by 0.05 eV on average (1.5% of their mean, but 45% of the smallest), and their binding energies by up to 7%, though the cases that depend most on the k-mesh weren't among them. In 4 cases VASP, on the same structures, differed by up to 0.02 eV in the barrier (at most 8%) and up to 0.13 eV in the binding energy (29% of that one)."], "members": [{"member": "monolayer 1H-MoSe₂", "note": "On the way from below the atom meets a trap, out of which it has to climb about 1.7 eV in r²SCAN+rVV10, more than the barrier from that side. The highest hop stays outside the sheet, on one face, so the crossing itself is easier than the barrier. In r²SCAN+rVV10 the cell's moment is 0 μB at the upper landing and 4 at the top, so the barrier assumes that the spin changes freely on the way.", "r²SCAN+rVV10": 4.31, "HSE06+rVV10": 4.3, "rev-vdW-DF2": 4.62, "RPBE": 4.34}, {"member": "monolayer 1H-MoS₂", "r²SCAN+rVV10": 5.41, "HSE06+rVV10": 5.54, "rev-vdW-DF2": 5.21, "RPBE": 5.02}, {"member": "monolayer 1H-MoTe₂", "note": "On the way from below the atom meets a trap, out of which it has to climb about 2.0 eV in r²SCAN+rVV10, more than the barrier from that side. In r²SCAN+rVV10 the opening holds the atom 4.6 eV more tightly than the perfect sheet does, so getting away costs more than passing.", "r²SCAN+rVV10": 4.25, "HSE06+rVV10": 4.13, "rev-vdW-DF2": 4.73, "RPBE": 4.4}, {"member": "monolayer 1H-NbS₂", "RPBE": 1.53}, {"member": "monolayer 1H-TaS₂", "rev-vdW-DF2": 2.31, "r²SCAN+rVV10": 2.22, "RPBE": 2.08}, {"member": "monolayer 1H-WS₂", "r²SCAN+rVV10": 7.06, "HSE06+rVV10": 6.92, "rev-vdW-DF2": 7.05, "RPBE": 7.17}, {"member": "monolayer 1T-HfSe₂", "note": "A trap lies on the path, out of which the atom has to climb about 1.7 eV in r²SCAN+rVV10, more than the barrier from above. On the way from below the atom meets a trap, out of which it has to climb about 2.0 eV in r²SCAN+rVV10, more than the barrier from that side. In r²SCAN+rVV10 the cell's moment is 2 μB at the upper landing and 0 at the top, so the barrier assumes that the spin changes freely on the way. The finer k-mesh moved r²SCAN+rVV10's barrier from 1.45 to 1.98 eV, so it probably depends on the cell's size too.", "r²SCAN+rVV10": 1.98, "HSE06+rVV10": 1.92, "rev-vdW-DF2": 1.46, "RPBE": 1.56}, {"member": "monolayer 1T-HfS₂", "note": "On the way from below the atom meets a trap, out of which it has to climb about 2.6 eV in r²SCAN+rVV10, more than the barrier from that side. The finer k-mesh moved r²SCAN+rVV10's barrier from 1.91 to 2.48 eV, so it probably depends on the cell's size too.", "r²SCAN+rVV10": 2.48, "HSE06+rVV10": 2.61, "rev-vdW-DF2": 1.94, "RPBE": 1.89}, {"member": "monolayer 1T-PtSe₂", "note": "In r²SCAN+rVV10 the cell's moment is 0 μB at the upper landing and 2 at the top, so the barrier assumes that the spin changes freely on the way. The finer k-mesh moved r²SCAN+rVV10's barrier from 3.39 to 3.64 eV, so it probably depends on the cell's size too.", "r²SCAN+rVV10": 3.64, "HSE06+rVV10": 3.82, "rev-vdW-DF2": 3.17, "RPBE": 2.91}, {"member": "monolayer 1T-PtS₂", "note": "A trap lies on the path, out of which the atom has to climb about 4.7 eV in r²SCAN+rVV10, more than the barrier from above. On the way from below the atom meets a trap, out of which it has to climb about 3.7 eV in r²SCAN+rVV10, more than the barrier from that side. In r²SCAN+rVV10 the cell's moment is 0 μB at the upper landing and 4 at the top, so the barrier assumes that the spin changes freely on the way.", "r²SCAN+rVV10": 2.83, "HSE06+rVV10": 2.94, "rev-vdW-DF2": 2.61, "RPBE": 2.37}, {"member": "monolayer 1T-SnS₂", "note": "A trap lies on the path, out of which the atom has to climb about 3.1 eV in r²SCAN+rVV10, more than the barrier from above. On the way from below the atom meets a trap, out of which it has to climb about 3.6 eV in r²SCAN+rVV10, more than the barrier from that side. The highest hop stays outside the sheet, on one face, so the crossing itself is easier than the barrier. The finer k-mesh moved r²SCAN+rVV10's barrier from 0.42 to 0.59 eV, so it probably depends on the cell's size too.", "r²SCAN+rVV10": 0.59, "HSE06+rVV10": 0.66, "rev-vdW-DF2": 0.48, "RPBE": 0.5}, {"member": "monolayer 1T-TiS₂", "note": "A trap lies on the path, out of which the atom has to climb about 1.3 eV in r²SCAN+rVV10, more than the barrier from above. On the way from below the atom meets a trap, out of which it has to climb about 1.3 eV in r²SCAN+rVV10, more than the barrier from that side. In r²SCAN+rVV10 the cell's moment is 4 μB at the upper landing and 2 at the top, so the barrier assumes that the spin changes freely on the way. At the landing from above the guest has pulled one of the sheet's atoms from its place, so the opening has changed.", "r²SCAN+rVV10": 0.98, "HSE06+rVV10": 0.98, "rev-vdW-DF2": 0.68, "RPBE": 0.8}, {"member": "monolayer 1T-ZrS₂", "note": "A trap lies on the path, out of which the atom has to climb about 2.3 eV in r²SCAN+rVV10, more than the barrier from above.", "r²SCAN+rVV10": 1.32, "HSE06+rVV10": 1.34, "rev-vdW-DF2": 1.08, "RPBE": 1.0}, {"member": "monolayer GaS", "note": "A trap lies on the path, out of which the atom has to climb about 2.3 eV in r²SCAN+rVV10, more than the barrier from above. On the way from below the atom meets a trap, out of which it has to climb about 2.3 eV in r²SCAN+rVV10, more than the barrier from that side. The finer k-mesh moved r²SCAN+rVV10's barrier from 1.12 to 1.37 eV, so it probably depends on the cell's size too.", "r²SCAN+rVV10": 1.37, "HSE06+rVV10": 1.41, "rev-vdW-DF2": 0.97, "RPBE": 0.94}, {"member": "monolayer GaSe", "note": "A trap lies on the path, out of which the atom has to climb about 3.9 eV in r²SCAN+rVV10, more than the barrier from above. On the way from below the atom meets a trap, out of which it has to climb about 2.4 eV in r²SCAN+rVV10, more than the barrier from that side. In r²SCAN+rVV10 the cell's moment is 0 μB at the upper landing and 2 at the top, so the barrier assumes that the spin changes freely on the way.", "r²SCAN+rVV10": 2.17, "HSE06+rVV10": 2.18, "rev-vdW-DF2": 2.13, "RPBE": 2.09}, {"member": "monolayer InSe", "note": "On the way from below the atom meets a trap, out of which it has to climb about 1.0 eV in r²SCAN+rVV10, more than the barrier from that side. In r²SCAN+rVV10 the opening holds the atom 3.5 eV more tightly than the perfect sheet does, so getting away costs more than passing.", "r²SCAN+rVV10": 0.81, "HSE06+rVV10": 0.77, "rev-vdW-DF2": 0.66, "RPBE": 0.76}]}, {"quantity": "the atom's binding energy in the deepest minimum that was found at the opening with the sheet's atoms in their places, from the free atom (positive where it binds), in eV", "methods_and_checks": ["Plane-wave PAW DFT in our DFT code, on a neutral, free-standing sheet. r²SCAN+rVV10 (in TaS₂ and NbS₂, rev-vdW-DF2) relaxed the minima and paths, which the learned potential PET-MAD-S 1.6 proposed, and the other functionals are single points at its structures. The barriers are unchecked, as we found no measured one for a metal's passage through a known opening. Against related measurements, mostly on supported sheets or bulk crystals, r²SCAN+rVV10 missed two of our marks. Taking a top under the free atom's energy plus 0.3 eV as passable, it gave 4 of 5 reported outcomes (3 of them inferred with DFT's help), but not the only one that was blocked, Au at bilayer silica. For K on graphene it gave a binding 46% (0.46 eV) stronger, and a height just over 7% lower, than those on graphite, against marks of 25% and 7%. It met our marks on 6 bond lengths in graphene's holes (1.2% off on average; 4 are EXAFS fits of N-doped carbon powders) and on adatoms' sites and magnetism (5 of 6 right, but not Co's site). The search can miss a lower path or minimum. A second one, with other random starts and twice the effort, moved 5 of 58 random cases' barriers by over 0.1 eV: one down by 0.4 eV (53%), and four up by 8 to 14%. Another learned potential led DFT to a barrier over 0.1 eV lower in 2 of 27 (by 4 to 5%), and to such a deeper minimum in 1 of 28 (by 7% of its binding). Cells about twice as large moved 10 barriers by 0.05 eV on average (1.5% of their mean, but 45% of the smallest), and their binding energies by up to 7%, though the cases that depend most on the k-mesh weren't among them. In 4 cases VASP, on the same structures, differed by up to 0.02 eV in the barrier (at most 8%) and up to 0.13 eV in the binding energy (29% of that one)."], "members": [{"member": "monolayer 1H-MoSe₂", "r²SCAN+rVV10": 6.69, "HSE06+rVV10": 7.22, "rev-vdW-DF2": 6.9, "RPBE": 5.96}, {"member": "monolayer 1H-MoS₂", "r²SCAN+rVV10": 6.73, "HSE06+rVV10": 7.24, "rev-vdW-DF2": 6.94, "RPBE": 5.99}, {"member": "monolayer 1H-MoTe₂", "r²SCAN+rVV10": 6.86, "HSE06+rVV10": 7.43, "rev-vdW-DF2": 7.11, "RPBE": 6.2}, {"member": "monolayer 1H-NbS₂", "rev-vdW-DF2": 7.35, "r²SCAN+rVV10": 7.06, "RPBE": 6.59}, {"member": "monolayer 1H-TaS₂", "rev-vdW-DF2": 6.82, "r²SCAN+rVV10": 6.34, "RPBE": 6.05}, {"member": "monolayer 1H-WS₂", "r²SCAN+rVV10": 6.29, "HSE06+rVV10": 6.73, "rev-vdW-DF2": 6.51, "RPBE": 5.54}, {"member": "monolayer 1T-HfSe₂", "note": "In r²SCAN+rVV10 a minimum away from the opening lies 0.25 eV deeper. The finer k-mesh moved r²SCAN+rVV10's barrier from 1.45 to 1.98 eV, so it probably depends on the cell's size too.", "r²SCAN+rVV10": 4.8, "HSE06+rVV10": 5.24, "rev-vdW-DF2": 5.22, "RPBE": 4.52}, {"member": "monolayer 1T-HfS₂", "note": "In r²SCAN+rVV10 a minimum away from the opening lies 0.33 eV deeper. The finer k-mesh moved r²SCAN+rVV10's barrier from 1.91 to 2.48 eV, so it probably depends on the cell's size too.", "r²SCAN+rVV10": 5.32, "HSE06+rVV10": 5.78, "rev-vdW-DF2": 5.73, "RPBE": 5.0}, {"member": "monolayer 1T-PtSe₂", "note": "In r²SCAN+rVV10 a minimum with an atom of the sheet out of its place lies 1.2 eV deeper. The finer k-mesh moved r²SCAN+rVV10's barrier from 3.39 to 3.64 eV, so it probably depends on the cell's size too.", "r²SCAN+rVV10": 7.55, "HSE06+rVV10": 7.9, "rev-vdW-DF2": 7.54, "RPBE": 6.51}, {"member": "monolayer 1T-PtS₂", "note": "In r²SCAN+rVV10 a minimum with an atom of the sheet out of its place lies 1.56 eV deeper. In its deepest minimum the guest has taken the site of one Pt, which it has pushed 2.0 Å away. That minimum still counts, as that atom keeps at least half of its bonds.", "r²SCAN+rVV10": 7.68, "HSE06+rVV10": 7.95, "rev-vdW-DF2": 7.89, "RPBE": 7.04}, {"member": "monolayer 1T-SnS₂", "note": "In r²SCAN+rVV10 a minimum with an atom of the sheet out of its place lies 0.78 eV deeper. The finer k-mesh moved r²SCAN+rVV10's barrier from 0.42 to 0.59 eV, so it probably depends on the cell's size too.", "r²SCAN+rVV10": 8.89, "HSE06+rVV10": 9.27, "rev-vdW-DF2": 9.13, "RPBE": 8.24}, {"member": "monolayer 1T-TiS₂", "note": "In r²SCAN+rVV10 a minimum with an atom of the sheet out of its place lies 0.19 eV deeper. At the landing from above the guest has pulled one of the sheet's atoms from its place, so the opening has changed.", "r²SCAN+rVV10": 6.17, "HSE06+rVV10": 6.32, "rev-vdW-DF2": 6.62, "RPBE": 5.9}, {"member": "monolayer 1T-ZrS₂", "r²SCAN+rVV10": 5.95, "HSE06+rVV10": 6.37, "rev-vdW-DF2": 6.44, "RPBE": 5.72}, {"member": "monolayer GaS", "note": "In r²SCAN+rVV10 a minimum with an atom of the sheet out of its place lies 0.99 eV deeper. The finer k-mesh moved r²SCAN+rVV10's barrier from 1.12 to 1.37 eV, so it probably depends on the cell's size too.", "r²SCAN+rVV10": 4.8, "HSE06+rVV10": 5.08, "rev-vdW-DF2": 5.22, "RPBE": 4.42}, {"member": "monolayer GaSe", "note": "In r²SCAN+rVV10 a minimum with an atom of the sheet out of its place lies 1.11 eV deeper.", "r²SCAN+rVV10": 5.42, "HSE06+rVV10": 5.69, "rev-vdW-DF2": 5.77, "RPBE": 4.99}, {"member": "monolayer InSe", "r²SCAN+rVV10": 5.31, "HSE06+rVV10": 5.63, "rev-vdW-DF2": 5.67, "RPBE": 4.93}], "agreement": {"margin": 0.1, "all methods": {"on_each_member's_sign": {"agree": 16, "disagree": 0}, "on_each_pair's_order": {"agree": 105, "too_close_to_tell": 13}}, "rev-vdW-DF2 against r²SCAN+rVV10": {"on_each_member's_sign": {"agree": 16, "disagree": 0}, "on_each_pair's_order": {"agree": 111, "disagree": 1, "too_close_to_tell": 8}, "mean_difference": 0.313, "mean_absolute_difference_as_percent_of_the_mean_size": 4.9, "mean_absolute_difference_in_changes_between_members_as_percent_of_their_mean_size": 11.8}, "RPBE against r²SCAN+rVV10": {"on_each_member's_sign": {"agree": 16, "disagree": 0}, "on_each_pair's_order": {"agree": 107, "too_close_to_tell": 11}, "mean_difference": -0.516, "mean_absolute_difference_as_percent_of_the_mean_size": 8.1, "mean_absolute_difference_in_changes_between_members_as_percent_of_their_mean_size": 20.7}, "HSE06+rVV10 against r²SCAN+rVV10": {"on_each_member's_sign": {"agree": 14, "disagree": 0}, "on_each_pair's_order": {"agree": 84, "disagree": 0, "too_close_to_tell": 7}, "mean_difference": 0.385, "mean_absolute_difference_as_percent_of_the_mean_size": 6.1, "mean_absolute_difference_in_changes_between_members_as_percent_of_their_mean_size": 10.1}}}]}